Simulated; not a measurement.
{"formula": "PbZrO3", "space_group": "Amm2", "property": "vacancy", "of": {"defect": "O vacancy", "charge": 0}, "method": {"name": "r²SCAN supercell, relaxed in a fixed cell", "program": "dft", "known_error": "In 25 pure metals the vacancy's energy was 0.3 eV from the measured one on average and up to 1.1 eV off, and O's in twelve oxides 0.8 eV and up to 1.9; no alloy or metallic compound was checked, and of magnetic compounds only two oxides, whose O vacancies were 0.3 and 0.9 eV too high."}, "notes": ["Only the neutral defect was calculated, though in a crystal with a gap a charged one may cost less.", "An element's sites are numbered in the order in which the structure lists them.", "The values leave out spin–orbit coupling.", "The remaining notes are on the crystal's structure and ground state.", "A real form can lie above another if it is made at high pressure or temperature. DFT can also misrank two forms, as r²SCAN puts rutile above anatase, and hcp Co above bcc.", "The gap in r²SCAN is typically 20 to 30% too narrow, by our tests.", "With spin–orbit coupling a gap in r²SCAN is usually too narrow, so it needn't be nearer the real one than the gap without."], "caution": "The crystal's structure or ground state is in some doubt; see the notes after the results.", "structure": {"cell": {"a": 4.134, "b": 5.894, "c": 6.024}, "sites": [["Pb", "2a", 0, 0, 0], ["Zr", "2b", 0.5, 0, 0.4408], ["O", "2a", 0, 0, 0.389], ["O", "4e", 0.5, 0.2342, 0.1516]], "relaxed_in": "r²SCAN", "starting_structure": "a calculated one from the Materials Project"}, "values": {"formation_energy_with_its_atom_put_in_its_element_eV": null, "element_as": null, "change_of_net_moment_muB": null}, "ground_state": {"method": "r²SCAN", "program": "dft", "energy_above_hull_meV_per_atom": 41, "magnetic_order": "none"}, "notes_on_the_results": {"notes": ["Its energy isn't settled. The crystal itself has a lower form, into which the defect lets it relax. With the atom put back, the supercell of 60 atoms relaxes to 6 meV per atom under the crystal, or 0.37 eV in all. There O has moved furthest, by 0.32 Å, and to within 0.1 Å the space group is Cc. In a supercell of 60 atoms that repeats every 10.2 Å, the calculation gave 5.40 eV for the vacancy on O2, against O₂ molecules. The vacancy is set against the supercell relaxed without it, which lies 0.37 eV under the undistorted crystal. A lone vacancy's energy in this crystal may be very different, so nothing here counts as a value. A learned potential (PET-OMat) finds the crystal itself ready to distort, as DFT does, so DFT started from the undistorted crystal. Other minima weren't looked for, and one may be lower.", "The remaining notes are on the crystal's structure and ground state.", "Another structure of this formula, a measured one (COD 2003071) in space group Pbam, lies 8 meV per atom below the crystal."]}, "run_times": {"this_property": ["The learned potential PET-OMat, relaxations of a supercell with a vacancy (59 atoms, 2 defect positions): 63 s on 16 vCPUs (Intel Xeon).", "r²SCAN relaxation in a fixed cell (59 atoms, 8 k-points, 18 steps): 7 s on one H100 GPU.", "r²SCAN relaxation in a fixed cell (59 atoms, 8 k-points, 11 steps): 59 s on 16 vCPUs (AMD EPYC).", "r²SCAN relaxation in a fixed cell (60 atoms, 8 k-points, 6 steps): 75 s on 4 vCPUs (AMD EPYC).", "r²SCAN single point, 2 runs (59 atoms): 31 s (8 k-points, spin-polarised) and 42 s (3×3×3 k-mesh) on 16 vCPUs (AMD EPYC).", "r²SCAN single point, 5 runs: from 4 s (5 atoms, 96 k-points) to 84 s (59 atoms, 8 k-points, spin-polarised) on 4 vCPUs, summing to 3.9 min.", "r²SCAN single point, 2 runs (59 atoms): 4 s (8 k-points, spin-polarised) and 4 s (3×3×3 k-mesh) on one H100 GPU.", "Together these used 72 vCPU-minutes and 14 s of an H100.", "Its runs, timed or not, include those on the perfect crystal, but not any shared ones behind its element's energy."]}}